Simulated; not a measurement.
{"formula": "LiAlH4", "space_group": "P2_1/c", "property": "Seebeck coefficient against doping and temperature", "of": {"carriers": "electrons"}, "method": {"name": "Boltzmann equation at a constant relaxation time, on r²SCAN's bands with spin–orbit coupling", "program": "The DFT code and BoltzTraP2 26.3.1", "known_error": "In our only tests with gaps over 1 eV in r²SCAN, on three oxides and TiCoSb, whose gaps reach 2.2 eV, it fell short of all 14 measured coefficients, typically by a third."}, "notes": ["BoltzTraP2 interpolated the bands from 460 k-points that symmetry leaves distinct, and misses further points near the edges by about 2 meV.", "Each mass is that of one parabolic band with as many electrons and the same conductivity or Seebeck coefficient.", "The values without an axis are for grains of all orientations side by side. In so low a symmetry the axes are the conductivity's principal ones, which are found anew at each doping and temperature.", "While one sign of carrier conducts, the coefficient depends on how the relaxation time changes with energy, and not on its length. The second set of values has scattering in proportion to the density of states, which in doped crystals missed measurements by more, nearly always falling short, and sometimes had the wrong sign.", "Doping only moves the Fermi level in the static crystal's bands, which is crude at 10²¹ per cm³. Phonon drag and polarons are left out, and whether the crystal can be so doped or so heated isn't calculated.", "The remaining notes are on the crystal's structure and ground state.", "A real form can lie above another if it is made at high pressure or temperature. DFT can also misrank two forms, as r²SCAN puts rutile above anatase, and hcp Co above bcc.", "The gap in r²SCAN is typically 20 to 30% too narrow, by our tests."], "caution": "Some of these results are doubtful; see the notes after them.", "structure": {"cell": {"a": 4.81, "b": 7.787, "c": 7.768, "beta": 112.1}, "sites": [["Li", "4e", 0.0745, 0.0357, 0.3263], ["Al", "4e", 0.3586, 0.7017, 0.5684], ["H", "4e", 0.1424, 0.6287, 0.0222], ["H", "4e", 0.2571, 0.5817, 0.3857], ["H", "4e", 0.2982, 0.2365, 0.373], ["H", "4e", 0.3217, 0.599, 0.7391]], "relaxed_in": "r²SCAN", "starting_structure": "a measured one, of the deuterated compound, from the Crystallography Open Database"}, "values": {"net_doping_per_cm3": [1e+18, 1e+19, 1e+20, 1e+21], "seebeck_coefficient_microvolt_per_K": {"300 K": [-533, -337, -167, -63], "600 K": [-658, -461, -272, -121], "900 K": [-729, -531, -336, -163]}, "seebeck_coefficient_with_scattering_by_density_of_states_microvolt_per_K": {"300 K": [-458, -261, -84, -20], "600 K": [-559, -362, -173, -50], "900 K": [-630, -432, -239, -84]}, "seebeck_coefficient_by_axis_microvolt_per_K": {"best conducting": {"300 K": [-518, -321, -144, -72], "600 K": [-626, -428, -287, -131], "900 K": [-741, -543, -348, -169]}, "second": {"300 K": [-542, -347, -180, -41], "600 K": [-674, -477, -239, -99], "900 K": [-701, -504, -310, -150]}, "third": {"300 K": [-557, -363, -200, -73], "600 K": [-692, -494, -302, -128], "900 K": [-748, -550, -354, -167]}}, "conductivity_over_relaxation_time_1e18_per_ohm_m_s": {"300 K": [0.044, 0.44, 4.2, 30], "600 K": [0.036, 0.36, 3.4, 27], "900 K": [0.029, 0.29, 2.9, 25]}, "conductivity_over_relaxation_time_by_axis_1e18_per_ohm_m_s": {"best conducting": {"300 K": [0.064, 0.64, 5.8, 38], "600 K": [0.043, 0.43, 4.1, 36], "900 K": [0.036, 0.36, 3.6, 33]}, "second": {"300 K": [0.045, 0.45, 4.5, 27], "600 K": [0.041, 0.41, 3.9, 24], "900 K": [0.03, 0.3, 2.9, 22]}, "third": {"300 K": [0.022, 0.22, 2.3, 24], "600 K": [0.023, 0.23, 2.3, 22], "900 K": [0.022, 0.22, 2.1, 20]}}, "fermi_level_above_the_conduction_band_bottom_eV": {"300 K": [-0.09, -0.03, 0.05, 0.18], "600 K": [-0.26, -0.14, -0.01, 0.16], "900 K": [-0.45, -0.27, -0.09, 0.13]}, "conductivity_mass_in_electron_masses": {"300 K": [0.65, 0.65, 0.67, 0.95], "600 K": [0.79, 0.79, 0.82, 1.0], "900 K": [0.96, 0.96, 0.98, 1.1]}, "seebeck_mass_in_electron_masses": {"300 K": [1.4, 1.4, 1.5, 2.1], "600 K": [1.8, 1.8, 1.9, 2.3], "900 K": [2.1, 2.1, 2.1, 2.3]}, "highest_power_factor_over_relaxation_time_1e10_W_per_m_K2_s": {"300 K": 14, "600 K": 40, "900 K": 66}, "doping_at_that_power_factor_per_cm3": {"300 K": 4e+20, "600 K": 8e+20, "900 K": 1e+21}, "seebeck_coefficient_at_that_power_factor_microvolt_per_K": {"300 K": -104, "600 K": -131, "900 K": -163}, "gap_of_these_bands_eV": 5.14}, "ground_state": {"method": "r²SCAN", "program": "dft", "energy_above_hull_meV_per_atom": 28, "magnetic_order": "none"}, "notes_on_the_results": {"notes": ["The bands have a gap of 5.14 eV, against a gap of 5.14 eV without spin–orbit coupling.", "Within 0.3 eV of their bottom, the conduction bands have minima at the zone-boundary point k = (0.5, 0.5, 0) (one valley, shared by 2 bands), at the zone-boundary point k = (0.5, 0, 0) (one valley, 0.06 eV higher), at a point near k = (0.48, 0, −0.59) (2 valleys, 0.10 eV higher), at a point near k = (0, 0.23, 0) (2 valleys, 0.22 eV higher) and further off at other points. Here k is in the reciprocal axes of the conventional cell. Valleys with a barrier of under 15 meV between them count as one.", "The highest power factor is sought among the dopings of 10¹⁷ to 10²¹ per cm³ that give the coefficient the carriers' own sign, and leave the Fermi level within 0.5 eV of the gap. At 900 K it is still rising at one of those limits.", "The remaining notes are on the crystal's structure and ground state.", "The crystal lies 28 meV per atom above another structure of this formula, one from our own calculations in space group P2_1/c too but with its atoms arranged differently."]}, "run_times": {"this_property": ["r²SCAN+SOC single point with band energies, 4 runs (24 atoms, 45 k-points): from 7 s (bands at 16 k-points) to 24 s (bands at 239 k-points) on 16 vCPUs, summing to 69 s.", "BoltzTraP2, band interpolation and Boltzmann transport (24 atoms, 12 bands, 460 irreducible k-points): 16 s on 4 vCPUs (AMD EPYC).", "BoltzTraP2, band interpolation and search for valleys (24 atoms, 12 bands, 460 irreducible k-points): 12 s on 4 vCPUs (AMD EPYC).", "Together these used 20 vCPU-minutes."]}}